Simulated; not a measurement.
{"formula": "NiCu4Zn4", "space_group": "I4/mmm", "property": "Bader charges", "method": {"name": "r²SCAN, with Bader's analysis of the density", "program": "our DFT code", "known_error": "In our tests on over 100 crystals, our DFT code's and VASP's mean charges of an element differed by 0.01 e in the median, and by about 0.3 e at most, in perchlorates, where our DFT code's match a calculation with all the electrons."}, "notes": ["A Bader charge is not an oxidation state: in a salt it's usually smaller, and in an alloy it also counts how the atoms share the space.", "Our own script averages the atoms' charges, and gives any maximum of the density on a bond between two like atoms of a non-metal or metalloid to those atoms.", "Electrons between the atoms, as in an electride, count as an atom's unless the density has a maximum there."], "structure": {"cell": {"a": 7.668, "c": 3.747}, "sites": [["Ni", "2a", 0, 0, 0], ["Cu", "8h", 0.3355, 0.3355, 0], ["Zn", "8i", 0.3213, 0, 0]], "relaxed_in": "r²SCAN", "starting_structure": "a calculated one from the Alexandria database"}, "values": {"mean_charges_e": {"Ni": -0.17, "Cu": -0.1, "Zn": 0.14}, "mean_basin_volumes_Å3": {"Ni": 12.0, "Cu": 12.1, "Zn": 12.4}}, "ground_state": {"method": "r²SCAN", "program": "our DFT code", "energy_above_hull_meV_per_atom": 43, "magnetic_order": "none"}, "notes_on_the_results": {"notes": ["The remaining notes are on the crystal's structure and ground state.", "Another structure of this formula, one from Alexandria in space group I4/mmm too but with its atoms arranged differently, lies 10 meV per atom below the crystal."]}, "run_times": {"this_property": ["Our DFT code, r²SCAN single point with Bader charges (9 atoms, 1,029 k-points): 52 s on 4 vCPUs (Intel Xeon)."]}}